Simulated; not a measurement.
{"formula": "Ba8Rh2Pd", "space_group": "C2/m", "property": "relaxed structure and formation energy", "method": {"name": "r²SCAN", "program": "dft", "known_error": "On alloys and other crystals with few anions or none in our tests, it missed measured formation enthalpies by 0.05 eV per atom and volumes by 1.5% on average. Its competing phases and elements may have used any of our builds. Put on one zero, their energies agreed within 0.13 meV per atom in nine of ten, but about one magnetic run in fifty ended in another state."}, "notes": ["A learned potential took the relaxation's first steps, and DFT finished it. No distortion of lower symmetry was looked for, except any that an order of spins or orbitals brings, so the crystal may be unstable against one.", "In our tests the cohesive energies of 22 transition metals missed by 0.4 eV per atom on average, and a compound carries its elements' errors in proportion.", "The states at the Fermi level are averaged over about 0.1 eV.", "A label such as Ba1 counts that element's sites, in the structure's order."], "structure": {"cell": {"a": 15.345, "b": 9.108, "c": 7.674, "beta": 107.54}, "sites": [["Ba", "4i", 0.1305, 0, 0.7503], ["Ba", "4i", 0.3734, 0, 0.2668], ["Ba", "8j", 0.1324, 0.2405, 0.2638], ["Rh", "4i", 0.2658, 0, 0.4945], ["Pd", "2a", 0, 0, 0]], "relaxed_in": "r²SCAN", "before_relaxation": {"source": "a calculated one from the Alexandria database", "space_group": "C2/m", "cell": {"a": 15.403, "b": 9.151, "c": 7.733, "beta": 107.11}, "sites": [["Ba", "4i", 0.1301, 0, 0.7475], ["Ba", "4i", 0.3752, 0, 0.2586], ["Ba", "8j", 0.1324, 0.24, 0.2646], ["Rh", "4i", 0.2606, 0, 0.5018], ["Pd", "2a", 0, 0, 0]]}}, "values": {"formation_energy_eV_per_atom": null, "cohesive_energy_eV_per_atom": 3.09, "band_gap_eV": 0.0, "states_at_fermi_level_per_eV_per_atom": 0.65, "unenhanced_sommerfeld_coefficient_mJ_per_K2_per_mol_of_atoms": 1.53, "density_g_per_cm3": 4.58, "volume_Å3_per_atom": 46.49, "magnetic_order": "ferrimagnetic", "kind_of_order_is_decided_in_this_method": false, "net_moment_μB_per_formula_unit": 0.02, "dimensions_of_bonding": 3, "is_polar": false, "nearest_neighbours_Å": {"Ba–Rh": 2.74, "Ba–Pd": 3.16}, "neighbours": {"Ba1": "1 Pd at 3.16 Å and 1 Rh at 3.26 Å (Pd–Ba–Rh 180°)", "Ba2": "1 Rh at 2.74 Å", "Ba3": "2 Rh at 3.12 and 3.15 Å and 1 Pd at 3.25 Å", "Rh": "6 Ba (1 at 2.74 and 5 at 3.12 to 3.26 Å) [octahedron, uneven bonds, angles 85 to 99°]", "Pd": "6 Ba (2 at 3.16 and 4 at 3.25 Å) [octahedron, angles 85 to 95°]"}, "energy_above_hull_meV_per_atom": null}, "notes_on_the_results": {"notes": ["The energy above the hull has no value, since the competing phases weren't searched for spins that no one atom holds, which could lower them too. Nor were the elements, so the formation energy, which such spins could change by much of its size, has no value either.", "The magnetic order is undecided, since the lowest states are too close to rank with confidence. The spin density's absolute value adds up to 2.19 μB per formula unit, and the moments within atomic spheres, without their signs, to 0.01. Before it's relaxed, this state lies 7.2 meV per atom below the one without spin. DFT often gives a metal weak moments that the real one lacks, so this one's may not be real.", "The lowest antiferromagnetic state lies 0.8 meV per atom above this one, with the full k-points and before either is relaxed."]}, "run_times": {"relaxation_and_ground_state": ["The learned potential PET-MAD, first guess at the structure, which DFT may not use (11 atoms): 10 s on 4 vCPUs (AMD EPYC).", "r²SCAN single point, 2 runs (11 atoms): 16 s (64 k-points, light settings) and 59 s (24 k-points, spin-polarised) on 4 vCPUs (AMD EPYC).", "r²SCAN single point, 8 runs (11 atoms, 64 k-points, spin-polarised, light settings): 18 to 47 s each on 16 vCPUs (AMD EPYC), summing to 3.9 min.", "r²SCAN relaxation, 2 runs (11 atoms): 19 s (168 k-points, 2 steps) and 27 s (80 k-points, 7 steps) on 16 vCPUs (AMD EPYC).", "r²SCAN single point, 18 runs: from 24 s (11 atoms, 48 k-points, light settings) to 12 min (22 atoms, 24 k-points, spin-polarised, light settings) on 4 vCPUs (Intel Xeon), summing to 73 min.", "r²SCAN single point (22 atoms, 84 k-points, spin-polarised): 13 min on 16 vCPUs (Intel Xeon).", "r²SCAN relaxation (11 atoms, 168 k-points, spin-polarised, 5 steps): 3.8 min on 16 vCPUs (Intel Xeon).", "r²SCAN single point with band energies (11 atoms, 168 k-points, bands at 142 k-points, spin-polarised): 11 min on 4 vCPUs (Intel Xeon).", "Together these used 11 vCPU-hours."]}}